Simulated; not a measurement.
{"formula": "Mg3Zn2In2", "space_group": "C2/m", "property": "plasma frequency and Fermi velocity", "method": {"name": "r²SCAN", "program": "The DFT code and BoltzTraP2 26.3.1", "known_error": "In our tests on 28 metals, its plasma frequencies missed the measured ones by 13% in the median and were mostly too high, most of all in the magnets Fe and FeSn, at 1.7 and 2.6 times the measured."}, "notes": ["BoltzTraP2 interpolated the bands from 3032 irreducible k-points. The sums over the Fermi surface are at 300 K, without spin–orbit coupling. The plasma frequency is Drude's, unscreened. All electrons are taken to have one mean free path λ, which isn't calculated. Correlations that make electrons heavier are left out."], "structure": {"cell": {"a": 9.714, "b": 4.397, "c": 7.572, "beta": 115.6}, "sites": [["Mg", "2a", 0, 0, 0], ["Mg", "4i", 0.4864, 0, 0.2892], ["Zn", "4i", 0.223, 0, 0.3971], ["In", "4i", 0.2466, 0, 0.8221]], "relaxed_in": "r²SCAN", "starting_structure": "a calculated one from the Alexandria database"}, "values": {"plasma_frequency_eV": 7.39, "rms_fermi_velocity_1e5_m_per_s": 12.0, "resistivity_times_mean_free_path_1e-16_ohm_m2": 11.3, "lowest_plasma_frequency_eV": 6.65, "highest_plasma_frequency_eV": 7.75, "resistivity_times_mean_free_path_along_best_axis_1e-16_ohm_m2": 10.5, "resistivity_times_mean_free_path_along_worst_axis_1e-16_ohm_m2": 13.3}, "ground_state": {"method": "r²SCAN", "program": "dft", "energy_above_hull_meV_per_atom": 98, "magnetic_order": "none"}, "notes_on_the_results": {"notes": ["The plasma frequency is 7.75 eV along b, 7.73 at 16° from a and 6.65 at 16° from the normal to the ab plane, with a root mean square of 7.39. On their own k-mesh, these sums have 0.30 states per eV and atom at the Fermi level.", "The resistivity times λ is 10.5 × 10⁻¹⁶ Ω m² along b, 10.6 at 18° from a and 13.3 at 18° from the normal to the ab plane, with a harmonic mean of 11.3."]}, "run_times": {"this_property": ["r²SCAN single point with band energies, 8 runs (7 atoms, 288 k-points): from 8 s (bands at 148 k-points) to 26 s (bands at 1,516 k-points) on 16 vCPUs, summing to 2.0 min.", "BoltzTraP2, band interpolation and Boltzmann transport, 4 runs (7 atoms): from 11 s (5 bands, 1,079 irreducible k-points) to 46 s (5 bands, 3,032 irreducible k-points) on 4 vCPUs, summing to 84 s.", "Together these used 37 vCPU-minutes."]}}